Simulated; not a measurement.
{"formula": "K2CaZrSe4", "space_group": "P2/m", "property": "lattice thermal conductivity", "of": {"temperature_K": 600}, "method": {"name": "the phonons' Boltzmann equation with three-phonon, four-phonon and isotope scattering, and wave-like tunnelling between branches, on forces from r²SCAN+rVV10", "program": "The DFT code, phono3py 4.13 and FourPhonon 1.3, with our own scripts for the force constants", "known_error": "In our test of r²SCAN near 300 K on 7 crystals with such strongly damped phonons, it was typically a factor of 1.4 from the measured value, and mostly too low."}, "notes": ["The crystal is taken as perfectly ordered, and any mixing of its elements on one kind of site, as in a solid solution, would usually lower the conductivity, and greatly if their masses differ widely.", "The conductivity is a mean over directions, for the perfect lattice as it is at 0 K, whether or not that survives to this temperature.", "The force constants were fitted to the forces in 178 randomly displaced supercells, with Born charges found by perturbation theory with r²SCAN.", "The strongest bonds set the cubic forces' share, which says little of a loosely held atom.", "The carriers' medians are weighted by the heat that each mode carries, and that of the free path needn't be the product of the other two. These medians follow whichever modes still carry the heat, so more scattering can raise them.", "Branches are counted from the lowest at each wavevector.", "The phonons' mesh has 1,377 wavevectors, and a listed mode's share of the heat is that of all its equivalent wavevectors together. The modes nearest Γ also stand for the longer waves that the mesh misses, so their shares, and those of the lowest frequencies, depend on the mesh. The four-phonon rates are sampled at random, so the lifetime and share of a mode that is scattered mostly that way can be far off.", "Tunnelling between branches is in the conductivity, and is left out of the shares of the heat and of the medians.", "An element's sites are numbered in the order in which the structure lists them.", "Wavevectors q are in the reciprocal axes of the conventional cell."], "caution": "Some of these results are doubtful; see the notes after them.", "values": {"conductivity_W_per_m_K": 1.5, "conductivity_by_axis_W_per_m_K": {"a": 1.5, "b": 1.9, "c": 1.1}, "principal_conductivities_W_per_m_K": [1.1, 1.5, 1.9], "isotopically_pure_conductivity_W_per_m_K": 1.5, "conductivity_in_100_nm_grains_W_per_m_K": 1.3, "conductivity_by_axis_within_one_100_nm_grain_W_per_m_K": {"a": 1.3, "b": 1.7, "c": 1.0}, "frequency_below_which_heat_is_carried_in_100_nm_grains_cm-1": {"50%": 65, "90%": 136}, "percent_of_heat_by_the_lowest_three_branches_in_100_nm_grains": 63, "lattice_thermal_diffusivity_mm2_per_s": 1.0, "isochoric_heat_capacity_MJ_per_m3_K": 1.49, "heat_carriers": {"median_free_path_nm": 6.5, "median_speed_km_per_s": 2.1, "median_lifetime_ps": 3.1, "percent_of_heat_capacity_that_carries_half_the_heat": 3.4}, "frequency_below_which_heat_is_carried_cm-1": {"50%": 60, "90%": 131}, "percent_of_heat_by_frequency_cm-1": {"0 to 20": 8, "20 to 40": 21, "40 to 60": 21, "60 to 80": 18, "80 to 100": 10, "100 to 120": 8, "120 to 140": 6, "140 to 160": 3, "over 160": 5}, "percent_of_heat_by_branch": {"1": 25, "2": 21, "3": 22, "4": 5, "5": 4, "6": 2, "7 to 24": 22}, "modes_that_carry_the_most_heat": [{"branch": 3, "at": "q = (1/9, 0, 0)", "equivalent_wavevectors": 2, "frequency_cm-1": 23, "speed_km_per_s": 4.2, "lifetime_ps": 25, "percent_of_heat": 2.0}, {"branch": 1, "at": "q = (0, 1/17, 1/9)", "equivalent_wavevectors": 4, "frequency_cm-1": 16, "speed_km_per_s": 2.5, "lifetime_ps": 29, "percent_of_heat": 1.3}, {"branch": 3, "at": "q = (0, 0, 1/9)", "equivalent_wavevectors": 2, "frequency_cm-1": 21, "speed_km_per_s": 4.1, "lifetime_ps": 18, "percent_of_heat": 1.2}, {"branch": 1, "at": "q = (1/9, 0, −1/9)", "equivalent_wavevectors": 2, "frequency_cm-1": 14, "speed_km_per_s": 2.2, "lifetime_ps": 56, "percent_of_heat": 1.2}, {"branch": 3, "at": "q = (0, 1/17, 0)", "equivalent_wavevectors": 2, "frequency_cm-1": 22, "speed_km_per_s": 4.5, "lifetime_ps": 14, "percent_of_heat": 1.2}, {"branch": 2, "at": "q = (1/9, 0, −1/9)", "equivalent_wavevectors": 2, "frequency_cm-1": 14, "speed_km_per_s": 2.3, "lifetime_ps": 42, "percent_of_heat": 1.0}, {"branch": 1, "at": "q = (0, 1/17, 0)", "equivalent_wavevectors": 2, "frequency_cm-1": 11, "speed_km_per_s": 2.2, "lifetime_ps": 45, "percent_of_heat": 0.9}, {"branch": 3, "at": "q = (1/9, 1/17, −1/9)", "equivalent_wavevectors": 4, "frequency_cm-1": 33, "speed_km_per_s": 4.2, "lifetime_ps": 6.3, "percent_of_heat": 0.8}], "heat_capacity_weighted_anharmonic_linewidth_percent_of_frequency": 5.2, "cubic_forces_at_classical_thermal_displacements_percent_of_harmonic": 29, "four_phonon_percent_of_heat_carrying_phonons_scattering": 17, "tunnelling_percent_of_conductivity": 21}, "structure": {"cell": {"a": 7.179, "b": 4.081, "c": 7.855, "beta": 107.04}, "sites": [["K", "1a", 0, 0, 0], ["K", "1e", 0.5, 0.5, 0], ["Ca", "1f", 0, 0.5, 0.5], ["Zr", "1g", 0.5, 0, 0.5], ["Se", "2m", 0.2588, 0, 0.7048], ["Se", "2n", 0.2838, 0.5, 0.2986]], "relaxed_in": "r²SCAN+rVV10", "starting_structure": "a calculated one from the Alexandria database"}, "ground_state": {"method": "r²SCAN+rVV10", "program": "dft", "energy_above_hull_meV_per_atom": 22, "magnetic_order": "none"}, "notes_on_the_results": {"notes": ["The direction of the lowest principal value lies 5° from the normal to a and b.", "The conductivity would be 23% higher without four-phonon scattering, and unchanged in the relaxation-time approximation.", "Our own correction for the longest sound waves, which phono3py's mesh samples poorly, gives 6% of the conductivity.", "The grains' walls are taken to scatter every phonon. The conductivity in grains includes 0.31 W/(m K) of tunnelling, which was calculated again with the walls' scattering added to the modes' widths. The values by axis within one grain include tunnelling.", "Tunnelling isn't calculated again for the mean values without four-phonon scattering and with one isotope of each element, but is held at 0.31 W/(m K).", "By the fitted force constants, the lowest optical mode at Γ is 67 cm⁻¹, moving the atoms mostly along b, with 77% of its kinetic energy on Zr and 12% on Se (12% on Se1); and the lowest mode of the waves that double the cell, at q = (0, 0, 1/2), is 39 cm⁻¹, moving the atoms mostly along b, with 58% of its kinetic energy on Zr and 38% on Se (22% on Se2 and 16% on Se1). Under 40 cm⁻¹ the fit can be off by tens of cm⁻¹, and can hide a weak instability. A mode can be low because its atoms are heavy, so these shares needn't show which atom is held most loosely.", "At 600 K its phonons are strongly damped. Heat then also shifts their frequencies, which is left out, and can change the value by a third or more.", "A separate calculation of its harmonic spectrum, by frozen waves, found no imaginary mode at its own wavevectors.", "The remaining notes are on the crystal's structure and ground state.", "The crystal lies 22 meV per atom above another structure of this formula, one from our own calculations in space group C2/c.", "At its size, the gap in r²SCAN+rVV10 is typically 20 to 40% too narrow, by our tests, and can be under half the real one."]}, "run_times": {"this_property": ["Drawing of randomly displaced supercells: 1 s on 4 vCPUs (Intel Xeon).", "r²SCAN+rVV10 single point, 158 runs: from 6 s (40 atoms, 4 k-points) to 51 s (40 atoms, 18 k-points) on 16 vCPUs, summing to 40 min.", "r²SCAN+rVV10 single point, 24 runs: from 21 s to 38 s (both of those: 24 atoms, 2×2×2 k-mesh) on 4 vCPUs (Intel Xeon), summing to 12 min.", "r²SCAN DFPT permittivity and Born charges with their ground state (8 atoms, 100 k-points, 440-point k-mesh for the density and further k-points of its own for the field's response): 2.4 min on 16 vCPUs (Intel Xeon).", "phono3py and FourPhonon, phonon Boltzmann transport with three-phonon scattering and randomly sampled four-phonon processes, after a fit of force constants to given forces (8 atoms, 1,377 three-phonon q-points): 4.6 min on 16 vCPUs (AMD EPYC).", "Together these used 13 vCPU-hours."]}}